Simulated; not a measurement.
{"formula": "K2NpBr4Cl2", "space_group": "C2/m", "property": "band gap", "method": {"name": "HSE06, without phonons or spin–orbit coupling", "program": "dft", "known_error": "We have no test on such magnets, and in our tests on four magnetic dioxides of actinides HSE06 missed the measured gap by 0.3 eV on average."}, "notes": ["Whether the gap is direct is judged in the zone of the magnetic cell, which is twice as large as the crystal's primitive cell and folds its bands.", "Spin–orbit coupling, which is left out, splits a partly filled f shell, and may change this gap markedly.", "The remaining notes are on the crystal's structure and ground state.", "A partly filled 5f shell has several states in r²SCAN, and a calculation can end in one that is up to 0.1 eV per atom above the lowest, with another gap and another ranking of the magnetic orders.", "The ground state's moments on neptunium are the spins alone, without the orbital moments that spin–orbit coupling brings. The real moments on neptunium, and their order, may be quite different, or they may vanish.", "r²SCAN puts the filled 5f levels of neptunium too high and the empty ones too low, so the real gap may be much wider than r²SCAN's, as it was by 1.5 to 2 eV in our tests of three dioxides.", "r²SCAN+rVV10 can choose the wrong magnetic order, or give one to a crystal that really has none."], "structure": {"cell": {"a": 12.681, "b": 7.553, "c": 7.642, "beta": 127}, "sites": [["K", "4i", 0.2461, 0, 0.7533], ["Np", "2a", 0, 0, 0], ["Br", "8j", 0.0454, 0.2556, 0.2965], ["Cl", "4i", 0.2477, 0, 0.1636]], "relaxed_in": "r²SCAN+rVV10", "starting_structure": "a calculated one from the Alexandria database"}, "values": {"band_gap_eV": 3.34, "gap_type": "indirect", "least_direct_gap_eV": 3.37, "band_gap_with_spin_orbit_eV": null}, "ground_state": {"method": "r²SCAN+rVV10", "program": "dft", "energy_above_hull_meV_per_atom": 15, "band_gap_eV": 1.77, "band_gap_with_spin_orbit_eV": 1.64, "magnetic_order": "antiferromagnetic"}, "notes_on_the_results": {"notes": ["HSE06 with spin–orbit coupling isn't set up here for magnets. The change that the coupling makes in r²SCAN+rVV10 would leave a gap of 3.22 eV, but what it does to this partly filled shell there needn't hold in HSE06."]}, "run_times": {"this_property": ["HSE06 single point with band energies, 2 runs (18 atoms, 18 k-points, bands at 6 k-points, spin-polarised): 8.6 to 9.3 min each on 32 vCPUs (Intel Xeon).", "PBEsol+U single point, 2 runs (18 atoms, 4 k-points, spin-polarised): 18 to 44 s each on 4 vCPUs (Intel Xeon).", "PBEsol+U single point (18 atoms, 4 k-points, spin-polarised): 44 s on 16 vCPUs (Intel Xeon).", "PBEsol+U search for the lowest filling of the orbitals (18 atoms, 4 k-points, spin-polarised, light settings): 3.5 min on 4 vCPUs (Intel Xeon).", "Together these used 10 vCPU-hours."]}}